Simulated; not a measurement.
{"formula": "Au4SiBi", "space_group": "Cmcm", "property": "electric field gradients and quadrupole couplings", "method": {"name": "r²SCAN", "program": "dft", "known_error": "These runs use's own PAW data, which differ from the ground state's."}, "notes": ["Spin–orbit coupling is left out, which can move the gradients at and beside Au and Bi. In our tests it moved some heavy elements' by next to nothing, and Bi's in Bi₂Se₃ by over half."], "caution": "Some of these results are doubtful; see the notes after them.", "values": {"sites": {"Au1": {"Vzz_1e21_V_per_m2": 21.4, "asymmetry": 0.66, "isotope": "197Au", "quadrupole_coupling_size_MHz": 283, "highest_NQR_line_MHz": 151}, "Au2": {"Vzz_1e21_V_per_m2": -23.5, "asymmetry": 0.35, "isotope": "197Au", "quadrupole_coupling_size_MHz": 310, "highest_NQR_line_MHz": 158}, "Au3": {"Vzz_1e21_V_per_m2": -9.3, "asymmetry": 0.36, "isotope": "197Au", "quadrupole_coupling_size_MHz": 123, "highest_NQR_line_MHz": 62.8}, "Si": {"Vzz_1e21_V_per_m2": 2.62, "asymmetry": 0.52}, "Bi": {"Vzz_1e21_V_per_m2": 10.0, "asymmetry": 0.99, "isotope": "209Bi", "quadrupole_coupling_size_MHz": 102, "highest_NQR_line_MHz": 15.6}}}, "structure": {"cell": {"a": 4.5, "b": 19.978, "c": 5.623}, "sites": [["Au", "4a", 0, 0, 0], ["Au", "4c", 0, 0.4423, 0.25], ["Au", "8f", 0, 0.2074, 0.0026], ["Si", "4c", 0, 0.8917, 0.25], ["Bi", "4c", 0, 0.6384, 0.25]], "relaxed_in": "r²SCAN", "starting_structure": "a calculated one from the Alexandria database"}, "ground_state": {"method": "r²SCAN", "program": "dft", "energy_above_hull_meV_per_atom": 72, "magnetic_order": "none"}, "notes_on_the_results": {"notes": ["The gradients are for atoms at rest. Vzz is the tensor's principal value of largest size. A coupling is the size of eQVzz/h, for the isotope's tabulated quadrupole moment Q (Stone, IAEA, INDC(NDS)-0833, 2021, and for Bi arXiv:2503.19488). A site's number counts its element's sites in the structure's order.", "By Löwdin's projections in the DFT code, Bi's p orbital along the axis of Vzz holds 1.00 electrons, and the two across it 1.08 each on average. These counts move charge from anions to cations, so they compare only between sites with like neighbours, and to about 0.03 electron. In our tests an imbalance of under 0.2 electron followed the gradient poorly.", "The gradient at Au1, Au2 and Au3 is less sure than the known error says. Those of linear gold(I) were 11 to 38% too small, and those of square-planar gold(III) up to 1.9 mm/s off, most of all where the measured one is near zero.", "At Au1, Au2, Au3 and Si, a coarser mesh of k-points may change the gradient by up to a quarter, or by 0.04 × 10²¹ V/m² where it is small.", "Where the asymmetry is near 1, Vzz's sign and axis say little.", "The remaining notes are on the crystal's structure and ground state.", "Spin–orbit coupling takes the ground state's density of states at the Fermi level from 0.30 to 0.36 per eV per atom."]}, "run_times": {"this_property": ["r²SCAN single point with electric field gradients (12 atoms, 900 k-points): 3.0 min on 4 vCPUs (Intel Xeon).", "r²SCAN single point with electric field gradients on a coarser k-mesh as a check (12 atoms, 384 k-points): 57 s on 4 vCPUs (Intel Xeon).", "r²SCAN single point (12 atoms, 384 k-points): 29 s on 16 vCPUs (Intel Xeon).", "Together these used 24 vCPU-minutes."]}}